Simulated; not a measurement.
{"formula": "LaNi4Sn", "space_group": "Cmmm", "property": "Mössbauer parameters", "of": {"nucleus": "119Sn"}, "method": {"name": "r²SCAN", "program": "dft", "known_error": "In our tests its isomer shifts missed 27 measured ones by 0.12 mm/s on average, and its splittings were typically a quarter off, and too large for tin(II)."}, "notes": ["The parameters are for atoms at rest. Velocities are for the γ ray of 23.87 keV. The splitting has the sign of eQVzz, for the excited level's tabulated quadrupole moment Q of −132 mb (Stone, IAEA, INDC(NDS)-0833, 2021).", "The isomer shift is against CaSnO₃ or SnO₂, from the density at the nucleus by a straight line that is fitted to the measured shifts of 27 sites. How well it ranks similar crystals hasn't been tested.", "Spin–orbit coupling is left out, which can move the gradients at and beside Sn. In our tests it moved some heavy elements' by next to nothing, and Bi's in Bi₂Se₃ by over half.", "Where the asymmetry is near 1, the signs and Vzz's axis say little."], "structure": {"cell": {"a": 5.204, "b": 8.868, "c": 4.122}, "sites": [["La", "2a", 0, 0, 0], ["Ni", "4f", 0.25, 0.25, 0.5], ["Ni", "4i", 0, 0.3121, 0], ["Sn", "2c", 0.5, 0, 0.5]], "relaxed_in": "r²SCAN", "starting_structure": "a guess, made by putting other elements into another crystal's structure, and relaxing or resizing it with learned potentials"}, "values": {"sites": {"Sn": {"isomer_shift_mm_per_s": 1.56, "quadrupole_splitting_mm_per_s": 0.46, "Vzz_1e21_V_per_m2": -5.0, "asymmetry": 0.86, "Vzz_axis": "along b"}}}, "ground_state": {"method": "r²SCAN", "program": "dft", "energy_above_hull_meV_per_atom": 31, "magnetic_order": "none"}, "notes_on_the_results": {"notes": ["By Löwdin's projections, Sn's valence shell holds 1.39 s and 3.14 p electrons, of which the p orbital along the axis of Vzz holds 1.09 electrons, and the two across it 1.03 each on average. These counts move charge from anions to cations, so they compare only between sites with like neighbours, and to about 0.03 electron. In our tests an imbalance of under 0.2 electron followed the gradient poorly. In a few test crystals an s electron was worth about +3.6 mm/s of shift, and a p electron −0.4."]}, "run_times": {"this_property": ["r²SCAN single point with electric field gradients (6 atoms, 4,352 k-points): 30 s on 16 vCPUs (AMD EPYC).", "r²SCAN single point with electric field gradients (6 atoms, 1,920 k-points): 54 s on 4 vCPUs (AMD EPYC).", "r²SCAN single point (6 atoms, 1,000 k-points): 39 s on 4 vCPUs (AMD EPYC).", "Together these used 14 vCPU-minutes."]}}